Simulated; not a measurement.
{"formula": "BaY2AgAu2In3", "space_group": "Amm2", "property": "optical response and colour of a metal", "method": {"name": "r²SCAN", "program": "dft", "known_error": "In our tests on 21 metals, its reflectance near 633 nm missed the measured one by 4 percentage points in the median, but by 19 to 28 in copper, TiN and AuAl₂, and in an earlier test by 38 in VN."}, "notes": ["The spectrum is that of independent particles, without local fields or spin–orbit coupling. The free electrons' damping isn't calculated, but taken as 0.1 eV. The transitions between bands are smeared by 0.1 eV, and their lifetimes, which would smooth peaks and dips, are left out.", "A reflectance is a flat surface's at normal incidence, and the colour is that of its mirror reflection in daylight. They and ε are means over polarisations. The film is free-standing and has that mean ε, and the sunlight is AM1.5G. The sphere is far smaller than the wavelength, and a value for a range is a mean over photon energy. The dip is the lowest clear local minimum from 390 to 750 nm, and its place is only rough.", "r²SCAN puts the filled d bands of Au too high, so any transitions from them begin too low, in a true metal by some tenths of an eV.", "The lowest plasmon is taken as the first energy at which ε₁ rises through zero with an ε₂ under 2, or under 5 if that zero is sharp. The strongest peak of energy loss can lie far higher. Over 8 eV ε₁ often grazes zero, so the plasmon can be many eV wide, and another zero could have counted. Its energy hasn't been tested against measurement."], "structure": {"cell": {"a": 3.944, "b": 14.13, "c": 8.046}, "sites": [["Ba", "2a", 0, 0, 0], ["Y", "4d", 0, 0.2026, 0.3788], ["Ag", "2a", 0, 0, 0.5844], ["Au", "4e", 0.5, 0.1804, 0.0834], ["In", "2b", 0.5, 0, 0.3418], ["In", "4e", 0.5, 0.1326, 0.7101]], "relaxed_in": "r²SCAN", "starting_structure": "a calculated one from the Open Quantum Materials Database"}, "values": {"unscreened_plasma_energy_of_free_electrons_eV": 3.52, "least_unscreened_plasma_energy_over_polarisations_eV": 2.5, "polarisation_of_plasmon_and_onset": "along a", "lowest_plasmon_eV": 11.45, "interband_onset_eV": null, "reflectance_percent": {"450 nm": 56, "550 nm": 55, "633 nm": 58, "650 nm": 59}, "permittivity_at_633_nm": {"ε1": -3.7, "ε2": 19}, "dip_in_reflectance": {"wavelength_nm": 520, "reflectance_percent": 52}, "interband_ε2": {"0.5 eV": 48, "0.75 eV": 44, "1 eV": 47, "1.25 eV": 32, "1.5 eV": 29, "2 eV": 19, "3 eV": 13, "5 eV": 4.4}, "plasmonic_quality_−ε1/ε2_at_633_nm": 0.19, "colour_CIELAB": {"L*": 79, "a*": 3, "b*": -1, "C*": 4}, "sunlight_absorbed_by_an_opaque_piece_percent": 39, "daylight_through_a_10_nm_film_percent": 25, "width_of_hyperbolic_range_eV": 0.0, "absorption_of_a_small_sphere_in_water_um2_per_um3": {"400 to 700 nm": 17, "700 to 1350 nm": 4.4}, "mean_interband_ε2_from_800_to_2500_nm": 39}, "ground_state": {"method": "r²SCAN", "program": "dft", "energy_above_hull_meV_per_atom": 91, "magnetic_order": "none"}, "notes_on_the_results": {"notes": ["The free electrons' plasma energy is 3.52 eV (4.7 along a, 2.9 along b and 2.5 along c). The plasmon is given for light polarised along a, where the crystal conducts best. With the transitions between bands, the lowest plasmon lies at 11.45 eV, where that polarisation's ε₁ rises through zero and ε₂, with the free electrons' part, is 0.88.", "For light polarised along a, the ε₂ of the transitions between bands is already over 1 at 0.3 eV, the lowest energy that is looked at, so no onset is given. A clear window, in which it stays under 1 just above the plasmon, is looked for only where the plasmon lies under 5 eV.", "At 633 nm, depending on the polarisation, it reflects 56% along a, 59% along b and 58% along c, a contrast of 4 points by the unrounded values.", "The absorption of a small sphere of it in water has no strong, clear peak between 0.5 and 5 eV, but rises to 108 μm² per μm³ by 5 eV. The sphere's plasmon needs ε₁ near −3.5 and a small ε₂.", "From 0.3 eV, the lowest energy that is looked at, to 1.65 eV, ε₁ is negative for one polarisation and positive for another, and that is the widest of several such stretches. But to count as hyperbolic it has to be larger in size than ε₂ in both, and no such range is 0.05 eV wide. Within that stretch it comes nearest at 0.43 eV, where ε is −98 + 92i along a, 4.5 + 58i along b and 30 + 55i along c."]}, "run_times": {"this_property": ["r²SCAN single point with independent-particle optics (9 atoms, 256 k-points, 144 bands, k·p interpolation between the k-points): 2.7 min on 4 vCPUs (Intel Xeon)."]}}